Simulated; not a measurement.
{"formula": "Sc2Te5O13", "space_group": "P-1", "property": "surface energy and band edges", "of": {"face": "(0 2 1)", "termination": "2 O, with Sc2Te3O7 at 0.45 Å beneath it as cut"}, "method": {"name": "r²SCAN+rVV10 on a slab, with HSE06 for the band edges that are marked so", "program": "dft", "known_error": "In our tests on ten faces, ionisation energies were on average 0.4 eV off in HSE06 and 0.8 in r²SCAN, and up to 1.1 and 1.7 too low (MgO), and seven faces' affinities 0.3 and 0.4 eV off on average, and up to 0.9 and 1.2; the surface energy is untested."}, "notes": ["The band edges are the crystal's own, and leave out the face's states in the gap.", "The cut breaks 5.5 Te–O (1.89 to 2.48 Å) and 4.1 Sc–O (2.23 to 2.41 Å) bonds per nm², for the two new faces together.", "The slab is bare and stoichiometric. A learned potential (PET-OMat) chose its cut and starting positions, from which r²SCAN+rVV10 relaxed it, with its middle held. A reconstruction may have been missed.", "The values leave out spin–orbit coupling.", "The remaining notes are on the crystal's structure and ground state.", "The gap in r²SCAN+rVV10 is typically 20 to 30% too narrow, by our tests."], "caution": "Some of these results are doubtful; see the notes after them.", "structure": {"cell": {"a": 6.598, "b": 8.53, "c": 10.372, "alpha": 86.47, "beta": 86.28, "gamma": 74.06}, "sites": [["Sc", "2i", 0.0105, 0.2548, 0.2463], ["Sc", "2i", 0.4478, 0.9563, 0.8093], ["Te", "2i", 0.1433, 0.86, 0.0991], ["Te", "2i", 0.1648, 0.2983, 0.6374], ["Te", "2i", 0.2657, 0.8984, 0.4781], ["Te", "2i", 0.2888, 0.3813, 0.9745], ["Te", "2i", 0.4546, 0.4113, 0.2992], ["O", "2i", 0.0255, 0.8543, 0.5666], ["O", "2i", 0.0471, 0.3285, 0.0509], ["O", "2i", 0.0673, 0.7719, 0.2826], ["O", "2i", 0.0788, 0.5126, 0.6962], ["O", "2i", 0.1422, 0.0022, 0.9112], ["O", "2i", 0.2301, 0.0171, 0.1844], ["O", "2i", 0.3051, 0.731, 0.7784], ["O", "2i", 0.3192, 0.2445, 0.2915], ["O", "2i", 0.3367, 0.0073, 0.6148], ["O", "2i", 0.3543, 0.2178, 0.7704], ["O", "2i", 0.3503, 0.4932, 0.1171], ["O", "2i", 0.4489, 0.6853, 0.5193], ["O", "2i", 0.4794, 0.1763, 0.0153]], "relaxed_in": "r²SCAN+rVV10", "starting_structure": "a calculated one from the Materials Project", "slab": {"atoms": 200, "thickness_A": 19.3, "surface_cell": {"a": 6.6, "b": 21.94, "gamma": 87.4}}}, "values": {"surface_energy_J_per_m2": 0.82, "ionisation_energy_eV": 6.49, "electron_affinity_eV": 3.25, "ionisation_energy_hse06_eV": 6.96, "electron_affinity_hse06_eV": 2.87, "gap_at_face_eV": 2.99, "filled_surface_states_above_valence_top_eV": 0.25, "tensile_surface_stress_averaged_over_directions_N_per_m": -0.6, "outer_atoms_move_out_from_slab_middle_A": {"O": {"least": -1.18, "greatest": -0.62}}}, "ground_state": {"method": "r²SCAN+rVV10", "program": "dft", "energy_above_hull_meV_per_atom": 0, "magnetic_order": "none"}, "notes_on_the_results": {"notes": ["Relaxing forms new Te–O bonds of 1.90 Å in place of severed ones.", "It moves O atoms by up to 1.9 Å, so the values are of a face that has rearranged, and may no longer end as it was cut.", "The gap at the face isn't converged with thickness: a thinner slab's is at most 2.59 eV."]}, "run_times": {"this_property": ["The learned potential PET-OMat, first guess at the structure, which DFT may not use (40 atoms): 20 s on 4 vCPUs (AMD EPYC).", "The learned potential PET-OMat, screening and relaxations of candidate slabs, 4 runs: from 2.5 min (at most 128 atoms, 1 face) to 12 min (at most 128 atoms, 14 faces) on 16 vCPUs, summing to 24 min.", "r²SCAN+rVV10 relaxation in a fixed cell, 5 runs (cell with vacuum): from 4.2 min (80 atoms, 6 k-points, 4 steps) to 2.4 h (200 atoms, 3 k-points, 23 steps) on 16 vCPUs, summing to 3.8 h.", "r²SCAN+rVV10 single point, 10 runs: from 15 s (40 atoms, 24 k-points) to 5.8 min (200 atoms, 4 k-points, cell with vacuum) on 16 vCPUs, summing to 19 min.", "r²SCAN+rVV10 single point with band energies, 4 runs: from 26 s (40 atoms, 18 k-points, bands at 1 k-point) to 16 min (200 atoms, 4 k-points, bands at 11 k-points, cell with vacuum) on 16 vCPUs, summing to 21 min.", "HSE06 single point with band energies (40 atoms, 12 k-points, bands at 7 k-points): 12 min on 16 vCPUs (Intel Xeon).", "HSE06 single point (40 atoms, 4 k-points, cell with vacuum): 10 min on 16 vCPUs (AMD EPYC).", "HSE06 single point (120 atoms, 2 k-points, cell with vacuum): 79 min on 32 vCPUs (Intel Xeon).", "Together these used 126 vCPU-hours.", "These runs were for 3 cuts of its faces together."]}}